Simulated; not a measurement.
{"formula": "MoSeS", "space_group": "P6_3mc", "property": "lattice thermal conductivity", "of": {"temperature_K": 600}, "method": {"name": "the phonons' Boltzmann equation with three-phonon, four-phonon and isotope scattering, and wave-like tunnelling between branches, on forces from r²SCAN+rVV10", "program": "The DFT code, phono3py 4.13 and FourPhonon 1.3, with our own scripts for the force constants", "known_error": "In our test of r²SCAN+rVV10 near 300 K on 14 crystals of layers or chains, and none of molecules, it was typically a factor of 1.4 from the measured value, and mostly too high."}, "notes": ["Se and S are ordered here on sites with like surroundings, over which a real sample may mix them at random. The conductivity is the ordered model's. Scattering by disorder is left out, so the disordered alloy's may be several times lower, above all where it mixes unlike masses.", "The conductivity is a mean over directions, for the perfect lattice as it is at 0 K, whether or not that survives to this temperature.", "The force constants were fitted to the forces in 124 randomly displaced supercells, with Born charges found by perturbation theory with r²SCAN.", "Across weak bonds the value is the least sure: in three layered crystals, other random supercells moved it by 11 to 24%, and the ratio of the best direction to the worst by up to 37%.", "The strongest bonds set the cubic forces' share, which says little of a loosely held atom.", "The carriers' medians are weighted by the heat that each mode carries, and that of the free path needn't be the product of the other two. These medians follow whichever modes still carry the heat, so more scattering can raise them.", "The carriers' speed along a direction is only its part that way, and the figures that name no direction are of the mean.", "Branches are counted from the lowest at each wavevector.", "The phonons' mesh has 2,205 wavevectors, and a listed mode's share of the heat is that of all its equivalent wavevectors together. The modes nearest Γ also stand for the longer waves that the mesh misses, so their shares, and those of the lowest frequencies, depend on the mesh.", "The grains' walls are taken to scatter every phonon.", "Wavevectors q are in the reciprocal axes of the conventional cell."], "caution": "The crystal's structure or ground state is in some doubt; see the notes after the results.", "values": {"conductivity_W_per_m_K": 23, "conductivity_by_axis_W_per_m_K": {"a": 33, "b": 33, "c": 1.7}, "isotopically_pure_conductivity_W_per_m_K": 24, "conductivity_in_100_nm_grains_W_per_m_K": 13, "lattice_thermal_diffusivity_mm2_per_s": 11, "isochoric_heat_capacity_MJ_per_m3_K": 2.08, "heat_carriers": {"median_free_path_nm": 66, "median_speed_km_per_s": 3.1, "median_lifetime_ps": 17, "percent_of_heat_capacity_that_carries_half_the_heat": 4.1}, "heat_carriers_along_the_best_direction": {"median_speed_km_per_s": 2.7, "median_lifetime_ps": 16, "percent_of_heat_capacity_that_carries_half_the_heat": 2.5}, "heat_carriers_along_the_worst_direction": {"median_speed_km_per_s": 1.5, "median_lifetime_ps": 46, "percent_of_heat_capacity_that_carries_half_the_heat": 0.13}, "frequency_below_which_heat_is_carried_cm-1": {"50%": 86, "90%": 145}, "percent_of_heat_by_frequency_cm-1": {"0 to 40": 16, "40 to 60": 14, "60 to 80": 17, "80 to 100": 20, "100 to 120": 12, "120 to 140": 9, "140 to 160": 8, "160 to 180": 3, "over 180": 2}, "percent_of_heat_by_branch": {"1": 17, "2": 16, "3": 15, "4": 15, "5": 20, "6": 15, "7 to 18": 2}, "modes_that_carry_the_most_heat": [{"branch": 4, "at": "q = (1/21, 0, 1/5)", "equivalent_wavevectors": 12, "frequency_cm-1": 36, "speed_km_per_s": 5.7, "lifetime_ps": 61, "percent_of_heat": 2.8}, {"branch": 3, "at": "q = (1/21, 0, 0)", "equivalent_wavevectors": 6, "frequency_cm-1": 34, "speed_km_per_s": 5.9, "lifetime_ps": 70, "percent_of_heat": 2.0}, {"branch": 5, "at": "q = (1/21, 1/21, 1/5)", "equivalent_wavevectors": 12, "frequency_cm-1": 59, "speed_km_per_s": 5.5, "lifetime_ps": 36, "percent_of_heat": 1.4}, {"branch": 5, "at": "q = (1/21, 0, 2/5)", "equivalent_wavevectors": 12, "frequency_cm-1": 39, "speed_km_per_s": 5.0, "lifetime_ps": 45, "percent_of_heat": 1.4}, {"branch": 5, "at": "q = (2/21, 1/21, 1/5)", "equivalent_wavevectors": 24, "frequency_cm-1": 86, "speed_km_per_s": 5.0, "lifetime_ps": 20, "percent_of_heat": 1.2}, {"branch": 2, "at": "q = (1/21, 0, 1/5)", "equivalent_wavevectors": 12, "frequency_cm-1": 23, "speed_km_per_s": 3.4, "lifetime_ps": 68, "percent_of_heat": 1.1}, {"branch": 5, "at": "q = (2/21, 1/21, 2/5)", "equivalent_wavevectors": 24, "frequency_cm-1": 87, "speed_km_per_s": 4.9, "lifetime_ps": 20, "percent_of_heat": 1.1}, {"branch": 5, "at": "q = (1/21, 1/21, 2/5)", "equivalent_wavevectors": 12, "frequency_cm-1": 61, "speed_km_per_s": 5.3, "lifetime_ps": 30, "percent_of_heat": 1.0}], "heat_capacity_weighted_anharmonic_linewidth_percent_of_frequency": 0.54, "cubic_forces_at_classical_thermal_displacements_percent_of_harmonic": 16, "four_phonon_percent_of_heat_carrying_phonons_scattering": 4, "tunnelling_percent_of_conductivity": 0}, "structure": {"cell": {"a": 3.238, "c": 12.733}, "sites": [["Mo", "2b", "1/3", "2/3", 0], ["Se", "2b", "1/3", "2/3", 0.367], ["S", "2b", "1/3", "2/3", 0.6195]], "relaxed_in": "r²SCAN+rVV10", "starting_structure": "a calculated one from the Open Quantum Materials Database"}, "ground_state": {"method": "r²SCAN+rVV10", "program": "dft", "energy_above_hull_meV_per_atom": 6, "magnetic_order": "none"}, "notes_on_the_results": {"notes": ["The conductivity would be 5% higher without four-phonon scattering, and 21% lower in the relaxation-time approximation.", "Our own correction for the longest sound waves, which phono3py's mesh samples poorly, gives 4% of the conductivity.", "A separate calculation of its harmonic spectrum, by frozen waves, found no imaginary mode at its own wavevectors.", "The remaining notes are on the crystal's structure and ground state.", "At its size, the gap in r²SCAN+rVV10 is typically 20 to 40% too narrow, by our tests, and can be under half the real one."]}, "run_times": {"this_property": ["Drawing of randomly displaced supercells: 1 s on 4 vCPUs (Intel Xeon).", "r²SCAN+rVV10 single point, 94 runs: from 6 s (24 atoms, 18 k-points) to 17 s (30 atoms, 20 k-points) on 16 vCPUs (AMD EPYC), summing to 17 min.", "r²SCAN+rVV10 single point, 34 runs: from 8 s (18 atoms, 20 k-points) to 19 s (24 atoms, 15 k-points) on 4 vCPUs (AMD EPYC), summing to 7.0 min.", "r²SCAN DFPT permittivity and Born charges with their ground state (6 atoms, 243 k-points, 243-point k-mesh for the density and further k-points of its own for the field's response): 13 s on 4 vCPUs (AMD EPYC).", "phono3py and FourPhonon, phonon Boltzmann transport with three-phonon scattering and randomly sampled four-phonon processes, after a fit of force constants to given forces (6 atoms, 2,205 three-phonon q-points): 3.5 min on 16 vCPUs (AMD EPYC).", "Together these used 5.9 vCPU-hours."]}}